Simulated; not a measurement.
{"material": "amorphous SiO₂/largely crystalline HfO₂ with an oxide layer of 75% Ge and 25% Ca", "family": "dipole layers between amorphous silica and largely crystalline hafnia", "design": {"dopant": "Ge", "codopant": "Ca", "share": 25}, "added_cations_1e14_per_cm2": {"Ca": 1.81, "Ge": 5.44}, "method": "Learned potentials made this structure. NEP89 quenched the two films, and PET-MAD relaxed them, and then, with every mass set to 25 u, melted the middle of the stack at 5000 K, held it at 3200 K for 4.5 ps, cooled it to 1400 K in 9 ps and then to 100 K, and relaxed it. r²SCAN at 500 eV (PAW, Γ point, dipole correction) then relaxed it for up to 12 steps, towards 0.12 eV/Å. Atoms tagged 0 stayed where the potentials put them, and those tagged 2 moved as one body. The undoped stacks' and crystalline oxides' values were calculated beforehand in the DFT code, with the same PAW files. A threshold shift is the vacuum step of a blank, which is the same stack with a layer of HfO₂, less this stack's.", "check_against_measurements": "This method missed its check: for six elements, differences between mean shifts were 0.32 V off, where 0.25 was allowed and predicting no change gives 0.44. That supports a large change's direction, and not its size. The other quantities are unchecked. No measured shift was compared for Ca. No measured shift was compared for Ge.", "limits": "There is no silicon channel, gate metal or fixed charge, and the layer was put at the interface by hand. The potentials have no explicit long-range electrostatics. PET-MAD's energies favour large dipoles more than r²SCAN's do, so it probably exaggerates differences between layers. The slab's free faces can set its gap. The melt's height is fixed by an assumed volume for each oxide, which the added thickness mostly repeats.", "note": "This is one small glass. Its step scatters from glass to glass by 0.6 to 1.2 V, depending on the layer, so only the mean of many is a prediction. A state's shares are as the DFT code divides it among the atoms, and another division would give other shares.", "zero_of_the_shifts": "The blank only adds HfO₂ to HfO₂, which should shift nothing, yet its vacuum step lies 0.26 ± 0.05 V from that of the stack with no layer, for an unknown cause. So the zero of these shifts is unsure by about that much, and those from the blank were mostly more negative than the measured ones. This layer's mean shift is negative from the blank and positive from the stack with no layer, so the calculation doesn't show which way it moves a threshold.", "threshold_shift_of_all_cells_V": {"mean": -0.26, "standard_error": 0.087, "cells": 128, "mean_from_the_stack_with_no_layer": 0.005}, "r2SCAN": {"vacuum_step_hafnia_less_silica_eV": -1.531, "slab_gap_eV": 3.696, "highest_filled_state_shares": {"Si": 0.04, "O": 0.95, "Hf": 0.0, "Ge": 0.0, "Ca": 0.01}, "lowest_empty_state_shares": {"Si": 0.04, "O": 0.58, "Hf": 0.05, "Ge": 0.32, "Ca": 0.01}, "threshold_shift_V": 0.91, "largest_force_left_eV_per_angstrom": 0.575, "dopants": {"Ca": {"effective_coordination_number": 4.69, "oxygen_bond_angstrom": 2.329, "share_of_its_oxygens_on_Si": 0.88, "share_of_its_oxygens_on_Hf": 0.12}, "Ge": {"effective_coordination_number": 3.93, "oxygen_bond_angstrom": 1.756, "share_of_its_oxygens_on_Si": 0.45, "share_of_its_oxygens_on_Hf": 0.45}}, "Si_O_Si_bridges": 39, "oxygens_on_one_Si": 18, "O_O_bonds": 0}, "structure_from_the_learned_potentials": {"cell_angstrom": [10.5, 10.5, 29.0], "elements": "Si O O Si Si O O O O Si O O O Si O Si O Si O O O O Si O Si Si Si Si O O Si O O O Si Si Si Si O O O O Si O O O Si O O O O O O O O Si O O O O O O O O O Si O Si O Si O Si O O O Hf O O Hf O Hf Hf Hf O O Hf Hf O Hf O O O Hf O Hf O O O O O Hf Hf O O Hf O Hf O O O O O O Hf Hf O O Hf O O O O O Hf O Hf O O O Hf O Hf O O O Hf Hf O O Hf O O O O O O O O O Ge Ge Ge O O Ca O Ge O O O O O Ge O Ge Ca", "tags": "0111101011101010110111000111001100110100100001010011111111011110001000012122112121212112222112111121222122111121111221221211222222122112121121211111111111111111111111", "positions_angstrom": [[6.169, 8.598, 8.432], [0.525, 0.367, 11.922], [10.009, 3.242, 9.443], [9.803, 10.198, 10.975], [6.459, 4.385, 10.806], [3.147, 6.063, 6.673], [2.644, 4.801, 10.69], [7.966, 6.501, 5.929], [5.544, 8.091, 9.855], [7.214, 8.556, 16.647], [9.473, 4.935, 14.168], [3.481, 0.656, 8.092], [6.511, 2.952, 11.657], [1.668, 5.991, 7.363], [7.214, 7.402, 15.528], [1.436, 3.488, 6.063], [2.036, 3.617, 16.083], [0.695, 0.999, 13.466], [7.749, 8.847, 8.623], [1.355, 4.106, 13.554], [5.276, 1.068, 10.101], [2.191, 6.996, 11.599], [9.06, 3.06, 6.409], [9.16, 4.525, 7.054], [2.323, 1.757, 8.28], [9.521, 4.386, 10.444], [5.291, 1.776, 11.554], [1.682, 6.048, 10.369], [2.502, 4.258, 5.05], [5.231, 5.897, 5.272], [8.781, 7.872, 9.398], [7.931, 4.586, 10.15], [0.892, 1.212, 8.802], [1.892, 6.64, 8.842], [8.342, 8.946, 13.25], [10.28, 3.81, 13.38], [6.396, 6.218, 6.416], [3.292, 7.281, 12.8], [6.425, 4.864, 7.354], [9.197, 1.808, 7.442], [7.206, 5.314, 18.56], [5.918, 7.503, 7.272], [6.14, 3.351, 6.777], [2.119, 2.193, 6.728], [5.834, 2.175, 7.846], [2.987, 2.924, 9.109], [3.899, 4.96, 5.7], [2.076, 1.703, 13.952], [10.445, 3.09, 5.469], [4.702, 3.563, 6.028], [2.408, 8.418, 13.631], [3.909, 2.662, 11.578], [0.095, 5.626, 10.461], [9.63, 3.746, 11.92], [6.006, 5.704, 11.621], [3.691, 3.665, 10.32], [5.163, 4.162, 9.827], [9.131, 0.806, 10.002], [7.493, 2.953, 5.894], [3.926, 3.481, 14.238], [7.988, 7.24, 10.643], [10.0, 8.834, 10.086], [10.045, 2.174, 13.765], [9.209, 6.753, 8.26], [0.376, 6.528, 6.442], [5.028, 0.92, 8.511], [8.606, 10.036, 12.052], [9.854, 1.72, 8.925], [5.696, 10.062, 8.011], [9.309, 6.097, 6.812], [1.32, 4.409, 7.423], [2.351, 3.235, 14.544], [7.256, 10.047, 22.132], [9.734, 8.058, 13.396], [2.002, 2.312, 23.897], [5.506, 3.683, 22.422], [8.225, 3.942, 16.473], [9.217, 6.246, 16.874], [3.758, 6.267, 23.525], [1.963, 8.629, 20.324], [2.006, 3.682, 22.424], [5.359, 9.72, 18.563], [9.005, 8.933, 22.425], [8.907, 3.372, 20.11], [5.509, 5.121, 23.948], [7.158, 1.86, 19.874], [0.455, 6.971, 19.944], [7.254, 7.521, 21.941], [0.258, 6.268, 23.525], [0.253, 7.52, 21.94], [9.006, 7.563, 23.898], [5.526, 8.574, 20.276], [2.026, 9.766, 18.705], [5.508, 10.372, 23.948], [2.038, 4.14, 18.065], [5.452, 0.761, 20.024], [0.151, 3.052, 18.162], [9.098, 6.098, 19.956], [2.003, 7.562, 23.9], [0.641, 8.143, 18.232], [2.005, 8.932, 22.426], [7.258, 6.268, 23.524], [3.751, 7.52, 21.941], [8.99, 0.878, 20.277], [0.256, 1.019, 23.522], [0.256, 10.046, 22.134], [0.24, 1.956, 19.827], [5.495, 3.326, 20.313], [1.956, 0.78, 20.062], [2.084, 6.08, 20.45], [0.252, 2.27, 21.938], [0.076, 0.177, 18.47], [1.959, 3.298, 20.108], [9.195, 4.622, 18.445], [7.204, 6.98, 19.843], [9.006, 10.371, 23.948], [3.749, 2.27, 21.939], [5.295, 4.536, 18.649], [0.258, 4.797, 22.135], [2.007, 10.37, 23.949], [6.516, 4.94, 14.099], [5.503, 2.313, 23.894], [8.959, 8.631, 20.09], [3.696, 7.081, 19.864], [2.009, 5.12, 23.95], [3.756, 1.019, 23.523], [9.003, 2.313, 23.894], [3.756, 4.796, 22.135], [5.504, 7.562, 23.896], [9.006, 3.684, 22.422], [3.77, 6.163, 13.962], [7.257, 1.019, 23.521], [3.755, 10.046, 22.135], [6.8, 7.995, 18.15], [3.666, 0.41, 18.26], [5.505, 8.934, 22.424], [3.712, 1.87, 19.831], [7.252, 2.272, 21.938], [3.81, 3.081, 18.272], [8.015, 5.569, 15.272], [9.007, 5.122, 23.948], [5.459, 4.498, 16.358], [7.257, 4.799, 22.132], [5.407, 6.011, 20.113], [7.837, 9.877, 14.439], [0.564, 5.51, 18.439], [8.834, 8.989, 17.009], [0.47, 10.262, 14.484], [3.661, 8.45, 18.362], [8.992, 10.043, 19.03], [6.273, 7.429, 11.339], [10.112, 7.721, 16.898], [5.958, 9.571, 16.49], [5.614, 0.751, 12.711], [7.679, 1.504, 13.428], [6.558, 2.742, 18.111], [6.671, 3.049, 16.397], [7.398, 0.146, 18.555], [7.031, 8.079, 12.846], [4.644, 7.991, 12.308], [3.556, 5.602, 18.321], [6.503, 1.908, 15.209], [4.862, 4.89, 14.585], [0.797, 7.705, 15.644], [0.748, 8.572, 14.152], [5.527, 9.533, 14.117]]}, "structure_after_r2SCAN": {"cell_angstrom": [10.5, 10.5, 29.0], "elements": "Si O O Si Si O O O O Si O O O Si O Si O Si O O O O Si O Si Si Si Si O O Si O O O Si Si Si Si O O O O Si O O O Si O O O O O O O O Si O O O O O O O O O Si O Si O Si O Si O O O Hf O O Hf O Hf Hf Hf O O Hf Hf O Hf O O O Hf O Hf O O O O O Hf Hf O O Hf O Hf O O O O O O Hf Hf O O Hf O O O O O Hf O Hf O O O Hf O Hf O O O Hf Hf O O Hf O O O O O O O O O Ge Ge Ge O O Ca O Ge O O O O O Ge O Ge Ca", "tags": "0111101011101010110111000111001100110100100001010011111111011110001000012122112121212112222112111121222122111121111221221211222222122112121121211111111111111111111111", "positions_angstrom": [[6.169, 8.598, 8.432], [0.198, 0.187, 12.04], [9.966, 3.237, 9.416], [9.543, 10.14, 10.995], [6.359, 4.307, 10.846], [3.147, 6.063, 6.673], [2.548, 4.855, 10.701], [7.966, 6.501, 5.929], [5.48, 8.07, 9.85], [6.146, 7.962, 16.797], [8.483, 4.408, 14.132], [3.481, 0.656, 8.092], [6.368, 2.9, 11.71], [1.668, 5.991, 7.363], [6.301, 6.919, 15.583], [1.436, 3.488, 6.063], [1.102, 3.13, 16.405], [0.087, 0.753, 13.578], [7.749, 8.847, 8.623], [0.606, 3.94, 13.995], [5.211, 1.082, 10.096], [1.748, 6.962, 11.676], [9.06, 3.06, 6.409], [9.16, 4.525, 7.054], [2.323, 1.757, 8.28], [9.409, 4.34, 10.419], [5.125, 1.757, 11.559], [1.517, 6.052, 10.359], [2.502, 4.258, 5.05], [5.231, 5.897, 5.272], [8.764, 7.841, 9.384], [7.809, 4.497, 10.136], [0.892, 1.212, 8.802], [1.892, 6.64, 8.842], [7.868, 8.938, 13.182], [9.654, 3.562, 13.438], [6.396, 6.218, 6.416], [2.716, 7.184, 13.003], [6.425, 4.864, 7.354], [9.197, 1.808, 7.442], [6.152, 4.784, 18.7], [5.918, 7.503, 7.272], [6.14, 3.351, 6.777], [2.119, 2.193, 6.728], [5.834, 2.175, 7.846], [2.928, 2.959, 9.098], [3.899, 4.96, 5.7], [1.386, 1.459, 14.184], [10.445, 3.09, 5.469], [4.702, 3.563, 6.028], [1.688, 8.118, 13.928], [3.772, 2.683, 11.584], [-0.058, 5.599, 10.343], [9.534, 3.702, 11.881], [5.969, 5.653, 11.682], [3.576, 3.702, 10.337], [5.062, 4.175, 9.858], [9.076, 0.792, 9.964], [7.493, 2.953, 5.894], [3.081, 3.194, 14.532], [7.955, 7.143, 10.594], [9.898, 8.796, 10.129], [9.402, 1.921, 13.701], [9.209, 6.753, 8.26], [0.376, 6.528, 6.442], [5.028, 0.92, 8.511], [8.245, 9.97, 11.964], [9.854, 1.72, 8.925], [5.696, 10.062, 8.011], [9.309, 6.097, 6.812], [1.32, 4.409, 7.423], [1.541, 2.932, 14.884], [6.132, 9.416, 22.289], [9.136, 7.891, 13.353], [0.878, 1.68, 24.055], [4.382, 3.051, 22.579], [7.229, 3.437, 16.573], [8.295, 5.738, 16.936], [2.634, 5.635, 23.682], [0.87, 8.021, 20.479], [0.882, 3.05, 22.582], [4.263, 9.144, 18.672], [7.881, 8.302, 22.582], [7.793, 2.768, 20.262], [4.385, 4.49, 24.106], [6.059, 1.274, 20.023], [-0.643, 6.373, 20.098], [6.13, 6.89, 22.098], [-0.866, 5.637, 23.682], [-0.871, 6.889, 22.098], [7.882, 6.931, 24.055], [4.425, 7.985, 20.406], [0.937, 9.182, 18.868], [4.384, 9.74, 24.105], [0.98, 3.612, 18.362], [4.352, 0.161, 20.153], [-0.929, 2.468, 18.35], [8.002, 5.5, 20.138], [0.879, 6.93, 24.057], [-0.436, 7.558, 18.407], [0.881, 8.301, 22.583], [6.134, 5.636, 23.681], [2.627, 6.889, 22.099], [7.884, 0.264, 20.442], [-0.868, 0.387, 23.68], [-0.868, 9.414, 22.292], [-0.869, 1.335, 19.982], [4.414, 2.722, 20.479], [0.857, 0.181, 20.221], [0.997, 5.462, 20.564], [-0.872, 1.638, 22.096], [-1.028, -0.415, 18.635], [0.857, 2.688, 20.307], [8.108, 4.033, 18.624], [6.115, 6.406, 19.995], [7.882, 9.74, 24.105], [2.625, 1.638, 22.096], [4.243, 3.982, 18.82], [-0.866, 4.166, 22.292], [0.883, 9.739, 24.106], [5.624, 4.436, 14.23], [4.379, 1.681, 24.051], [7.822, 8.033, 20.229], [2.615, 6.502, 20.012], [0.885, 4.488, 24.107], [2.632, 0.387, 23.68], [7.879, 1.681, 24.051], [2.632, 4.165, 22.292], [4.38, 6.931, 24.054], [7.882, 3.052, 22.58], [3.06, 5.9, 14.062], [6.133, 0.388, 23.678], [2.631, 9.414, 22.292], [5.661, 7.386, 18.258], [2.565, -0.166, 18.402], [4.381, 8.302, 22.581], [2.63, 1.265, 19.99], [6.128, 1.641, 22.095], [2.755, 2.526, 18.484], [7.136, 5.085, 15.353], [7.883, 4.49, 24.105], [4.529, 4.115, 16.552], [6.133, 4.167, 22.29], [4.328, 5.425, 20.286], [7.332, 9.776, 14.409], [-0.56, 4.931, 18.617], [7.741, 8.446, 17.229], [-0.252, 10.036, 14.581], [2.573, 7.876, 18.506], [7.878, 9.451, 19.166], [6.289, 7.302, 11.195], [9.087, 7.27, 17.005], [4.972, 9.04, 16.578], [5.308, 0.702, 12.706], [7.074, 1.438, 13.829], [5.533, 2.233, 18.268], [5.631, 2.591, 16.558], [6.29, -0.423, 18.713], [6.557, 8.119, 12.708], [4.05, 7.932, 12.644], [2.503, 5.051, 18.487], [5.533, 1.413, 15.386], [4.003, 4.606, 14.774], [-0.171, 7.517, 15.83], [0.03, 8.33, 14.309], [4.952, 9.434, 14.1]]}, "run_times": ["melt and quench of 2 cells with the learned potential PET-MAD, 64 runs (166 atoms): 2,285 to 4,811 s each on 4 vCPUs (AMD EPYC, Intel Xeon).", "r²SCAN relaxation, 128 runs (166 atoms): 95 to 694 s each on 16 vCPUs (AMD EPYC, Intel Xeon).", "HSE06 single point, 4 runs (166 atoms): 393 to 558 s each on 16 vCPUs (AMD EPYC)."]}